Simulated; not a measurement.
{"formula": "NbOF3", "space_group": "P2_12_12_1", "property": "infrared spectrum", "method": {"name": "r²SCAN, from the harmonic vibrations at Γ and the Born charges", "program": "dft", "known_error": "In our tests of r²SCAN on 200 measured infrared and Raman lines of 41 crystals, half of the frequencies were within 1.6% and nine in ten within 7%, soft ones worst, but no intensity was compared with a measurement."}, "notes": ["By symmetry, the optical modes are 15A, seen in Raman spectra alone; and 14B1 + 14B2 + 14B3, seen in both Raman and infrared spectra.", "Only a few kinds of bond are examined in naming a mode's motion, so it may also stretch others.", "The lines are at their harmonic, transverse frequencies. Stability away from Γ wasn't calculated. Intensities are areas, averaged over directions and for a mole of the formula as it's written. A relative one has the largest as 100, and is null where symmetry forbids the line. Brackets give the direction of the field that is absorbed. Only the main shares of the kinetic energy are given.", "The remaining notes are on the crystal's structure and ground state.", "In a wide-gap oxide of Ti, V, Nb, Ta, Mo or W, the gap in r²SCAN is typically 0 to 15% below the measured edge of absorption, by our tests."], "caution": "Some of these results are doubtful; see the notes after them.", "structure": {"cell": {"a": 4.983, "b": 5.74, "c": 9.299}, "sites": [["Nb", "4a", 0.1484, 0.0887, 0.1433], ["O", "4a", 0.0149, 0.38, 0.2425], ["F", "4a", 0.027, 0.8749, 0.7385], ["F", "4a", 0.1473, 0.6592, 0.4954], ["F", "4a", 0.2119, 0.1161, 0.5071]], "relaxed_in": "r²SCAN", "starting_structure": "a calculated one from the Materials Project"}, "values": {"infrared_active_lines": 42, "strongest_line_cm-1": 668, "its_intensity_km_per_mol": 553, "total_intensity_km_per_mol": 4215, "highest_polar_longitudinal_frequency_cm-1": 1008, "lines": [{"frequency_cm-1": 54, "symmetry": "A", "relative_intensity": null, "raman_active": true, "kinetic_energy": "F 46%, Nb 45%"}, {"frequency_cm-1": 75, "symmetry": "A", "relative_intensity": null, "raman_active": true, "kinetic_energy": "F 56%, Nb 33%"}, {"frequency_cm-1": 100, "symmetry": "B1 (∥ c)", "relative_intensity": 3, "raman_active": true, "kinetic_energy": "F 71%, Nb 17%"}, {"frequency_cm-1": 106, "symmetry": "A", "relative_intensity": null, "raman_active": true, "kinetic_energy": "F 75%"}, {"frequency_cm-1": 112, "symmetry": "B2 (∥ b)", "relative_intensity": 0, "raman_active": true, "kinetic_energy": "F 90%"}, {"frequency_cm-1": 113, "symmetry": "B1 (∥ c)", "relative_intensity": 10, "raman_active": true, "kinetic_energy": "F 47%, Nb 45%"}, {"frequency_cm-1": 114, "symmetry": "B3 (∥ a)", "relative_intensity": 1, "raman_active": true, "kinetic_energy": "F 83%"}, {"frequency_cm-1": 122, "symmetry": "B3 (∥ a)", "relative_intensity": 0, "raman_active": true, "kinetic_energy": "F 59%, Nb 32%"}, {"frequency_cm-1": 128, "symmetry": "B2 (∥ b)", "relative_intensity": 0, "raman_active": true, "kinetic_energy": "F 51%, Nb 48%"}, {"frequency_cm-1": 130, "symmetry": "B2 (∥ b)", "relative_intensity": 4, "raman_active": true, "kinetic_energy": "F 46%, O 33%, Nb 21%"}, {"frequency_cm-1": 133, "symmetry": "B1 (∥ c)", "relative_intensity": 0, "raman_active": true, "kinetic_energy": "F 86%"}, {"frequency_cm-1": 137, "symmetry": "A", "relative_intensity": null, "raman_active": true, "kinetic_energy": "F 62%, Nb 28%"}, {"frequency_cm-1": 140, "symmetry": "B3 (∥ a)", "relative_intensity": 5, "raman_active": true, "kinetic_energy": "F 76%"}, {"frequency_cm-1": 152, "symmetry": "A", "relative_intensity": null, "raman_active": true, "kinetic_energy": "F 69%, Nb 21%"}, {"frequency_cm-1": 175, "symmetry": "B2 (∥ b)", "relative_intensity": 3, "raman_active": true, "kinetic_energy": "F 82%"}, {"frequency_cm-1": 181, "symmetry": "B1 (∥ c)", "relative_intensity": 7, "raman_active": true, "kinetic_energy": "F 87%"}, {"frequency_cm-1": 184, "symmetry": "B3 (∥ a)", "relative_intensity": 0, "raman_active": true, "kinetic_energy": "F 78%, Nb 20%"}, {"frequency_cm-1": 194, "symmetry": "A", "relative_intensity": null, "raman_active": true, "kinetic_energy": "F 78%"}, {"frequency_cm-1": 195, "symmetry": "B2 (∥ b)", "relative_intensity": 0, "raman_active": true, "kinetic_energy": "F 74%"}, {"frequency_cm-1": 202, "symmetry": "B3 (∥ a)", "relative_intensity": 13, "raman_active": true, "kinetic_energy": "F 82%"}, {"frequency_cm-1": 220, "symmetry": "A", "relative_intensity": null, "raman_active": true, "kinetic_energy": "F 86%"}, {"frequency_cm-1": 234, "symmetry": "A", "relative_intensity": null, "raman_active": true, "kinetic_energy": "Nb 53%, F 35%"}, {"frequency_cm-1": 236, "symmetry": "B1 (∥ c)", "relative_intensity": 6, "raman_active": true, "kinetic_energy": "F 92%"}, {"frequency_cm-1": 237, "symmetry": "B2 (∥ b)", "relative_intensity": 1, "raman_active": true, "kinetic_energy": "F 63%, O 20%, Nb 18%"}, {"frequency_cm-1": 238, "symmetry": "B3 (∥ a)", "relative_intensity": 0, "raman_active": true, "kinetic_energy": "F 94%"}, {"frequency_cm-1": 245, "symmetry": "A", "relative_intensity": null, "raman_active": true, "kinetic_energy": "F 70%, O 21%"}, {"frequency_cm-1": 246, "symmetry": "B2 (∥ b)", "relative_intensity": 29, "raman_active": true, "kinetic_energy": "F 46%, Nb 27%, O 27%"}, {"frequency_cm-1": 263, "symmetry": "B1 (∥ c)", "relative_intensity": 15, "raman_active": true, "kinetic_energy": "F 59%, Nb 23%, O 18%"}, {"frequency_cm-1": 271, "symmetry": "B3 (∥ a)", "relative_intensity": 4, "raman_active": true, "kinetic_energy": "F 87%"}, {"frequency_cm-1": 275, "symmetry": "B1 (∥ c)", "relative_intensity": 0, "raman_active": true, "kinetic_energy": "F 86%"}, {"frequency_cm-1": 277, "symmetry": "B2 (∥ b)", "relative_intensity": 30, "raman_active": true, "kinetic_energy": "O 46%, Nb 35%, F 19%"}, {"frequency_cm-1": 277, "symmetry": "A", "relative_intensity": null, "raman_active": true, "kinetic_energy": "O 50%, Nb 31%, F 19%"}, {"frequency_cm-1": 293, "symmetry": "B3 (∥ a)", "relative_intensity": 0, "raman_active": true, "kinetic_energy": "Nb 49%, F 31%, O 20%"}, {"frequency_cm-1": 295, "symmetry": "B2 (∥ b)", "relative_intensity": 0, "raman_active": true, "kinetic_energy": "F 90%"}, {"frequency_cm-1": 296, "symmetry": "B1 (∥ c)", "relative_intensity": 2, "raman_active": true, "kinetic_energy": "Nb 47%, F 28%, O 25%"}, {"frequency_cm-1": 320, "symmetry": "B2 (∥ b)", "relative_intensity": 5, "raman_active": true, "kinetic_energy": "O 49%, F 49%"}, {"frequency_cm-1": 320, "symmetry": "A", "relative_intensity": null, "raman_active": true, "kinetic_energy": "O 51%, F 47%"}, {"frequency_cm-1": 335, "symmetry": "B3 (∥ a)", "relative_intensity": 7, "raman_active": true, "kinetic_energy": "O 68%, F 23%"}, {"frequency_cm-1": 340, "symmetry": "B1 (∥ c)", "relative_intensity": 2, "raman_active": true, "kinetic_energy": "O 54%, F 42%"}, {"frequency_cm-1": 350, "symmetry": "B3 (∥ a)", "relative_intensity": 4, "raman_active": true, "kinetic_energy": "O 69%, F 16%"}, {"frequency_cm-1": 380, "symmetry": "B1 (∥ c)", "relative_intensity": 0, "raman_active": true, "kinetic_energy": "O 59%, Nb 27%"}, {"frequency_cm-1": 459, "symmetry": "A", "relative_intensity": null, "raman_active": true, "kinetic_energy": "F 84%", "motion": "stretches Nb–F"}, {"frequency_cm-1": 462, "symmetry": "B1 (∥ c)", "relative_intensity": 75, "raman_active": true, "kinetic_energy": "F 82%", "motion": "stretches Nb–F"}, {"frequency_cm-1": 475, "symmetry": "B3 (∥ a)", "relative_intensity": 35, "raman_active": true, "kinetic_energy": "F 72%, Nb 23%", "motion": "stretches Nb–F"}, {"frequency_cm-1": 521, "symmetry": "B2 (∥ b)", "relative_intensity": 50, "raman_active": true, "kinetic_energy": "F 89%", "motion": "stretches Nb–F"}, {"frequency_cm-1": 629, "symmetry": "B1 (∥ c)", "relative_intensity": 51, "raman_active": true, "kinetic_energy": "F 82%, Nb 15%", "motion": "stretches Nb–F"}, {"frequency_cm-1": 636, "symmetry": "B3 (∥ a)", "relative_intensity": 75, "raman_active": true, "kinetic_energy": "F 84%", "motion": "stretches Nb–F"}, {"frequency_cm-1": 644, "symmetry": "A", "relative_intensity": null, "raman_active": true, "kinetic_energy": "F 75%, Nb 16%", "motion": "stretches Nb–F"}, {"frequency_cm-1": 649, "symmetry": "B1 (∥ c)", "relative_intensity": 5, "raman_active": true, "kinetic_energy": "F 81%, Nb 18%", "motion": "stretches Nb–F"}, {"frequency_cm-1": 668, "symmetry": "B2 (∥ b)", "relative_intensity": 100, "raman_active": true, "kinetic_energy": "F 60%, O 20%, Nb 20%", "motion": "stretches Nb–F"}, {"frequency_cm-1": 687, "symmetry": "A", "relative_intensity": null, "raman_active": true, "kinetic_energy": "F 86%", "motion": "stretches Nb–F"}, {"frequency_cm-1": 689, "symmetry": "B3 (∥ a)", "relative_intensity": 1, "raman_active": true, "kinetic_energy": "F 77%, Nb 22%", "motion": "stretches Nb–F"}, {"frequency_cm-1": 692, "symmetry": "B2 (∥ b)", "relative_intensity": 67, "raman_active": true, "kinetic_energy": "F 73%, O 20%", "motion": "stretches Nb–F"}, {"frequency_cm-1": 722, "symmetry": "A", "relative_intensity": null, "raman_active": true, "kinetic_energy": "O 74%, Nb 16%", "motion": "stretches Nb–O"}, {"frequency_cm-1": 743, "symmetry": "B2 (∥ b)", "relative_intensity": 80, "raman_active": true, "kinetic_energy": "O 45%, F 34%, Nb 22%", "motion": "stretches Nb–O"}, {"frequency_cm-1": 939, "symmetry": "B1 (∥ c)", "relative_intensity": 46, "raman_active": true, "kinetic_energy": "O 86%", "motion": "stretches Nb–O"}, {"frequency_cm-1": 985, "symmetry": "B3 (∥ a)", "relative_intensity": 21, "raman_active": true, "kinetic_energy": "O 88%", "motion": "stretches Nb–O"}]}, "ground_state": {"method": "r²SCAN", "program": "dft", "energy_above_hull_meV_per_atom": 0, "magnetic_order": "none"}, "notes_on_the_results": {"notes": ["The second strongest line, at 743 cm⁻¹, is 80% as strong as the strongest, so a small error could make them change places.", "The Born charges, as means over directions and each element's atoms, are 6.00 for Nb, −2.41 for O and −1.20 for F. A line's dipole needn't follow from the mean Born charges, since their principal values run from −5.64 to −0.77 for O and from −3.03 to −0.51 for F."]}, "run_times": {"this_property": ["r²SCAN DFPT Γ-point phonons, permittivity and Born charges with their ground state (20 atoms, 36 k-points, further k-points of its own for the field's response): 51 s on 16 vCPUs (AMD EPYC)."]}}